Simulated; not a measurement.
{"series": "A free film of ZrO2, 6 layers of cations thick, with 4 in each, at its crystal's own lattice, with 2 × (H2O taken up) on each face of the cell, doped with 1 × (1 Al for Zr and 1 interstitial H) in the cell", "what_changes": "the phase and its face", "about": "These values are gathered from the members' own records, and the series may have further members that aren't given here. A pair of members is compared in the methods that have both. The methods disagree on it if two put it in opposite orders, each by more than any stated margin, and it's otherwise too close to tell if one is within that margin. Signs are counted likewise. A percentage is null where the mean size is within the margin. Agreement between methods doesn't show that they're right.", "quantities": [{"quantity": "the segregation energy from the middle to the top layer, in eV for each atom of the first-named dopant", "methods_and_checks": ["Single points, in VASP unless another code is named, on r²SCAN+rVV10 structures that the learned potential PET-MAD searched, at 0 K with static nuclei. One-shot HSE06 is HSE06's energy and levels on r²SCAN+rVV10's orbitals, without self-consistency. Each member is in the lowest form that was found to keep its phase and its dopants' depth, and their sites in those needn't be alike. r²SCAN+rVV10's segregation energies, against 4 estimated from annealed surfaces (Y in ZrO2 and Al2O3, Ca in MgO and Mg in Al2O3): 143% off on average (our mark is 50%), and 3 are too large in size; 4 of 4 have the right sign. This missed our marks. Their trends across dopants, and the solution energies, are unchecked. A search with twice the effort, from another seed, found a lower form, by over 0.05 eV a cell, in 3 of 35 of the dopants' depths that keep their phase. The largest gain was 1.05 eV a cell, or 70% of their mean solution energy."], "members": [{"member": "monoclinic (P2₁/c), (-111)", "r²SCAN+rVV10": -0.926, "r²SCAN": -0.907, "PBEsol": -0.91, "LDA": -1.022, "one-shot HSE06": -0.935}, {"member": "tetragonal (P4₂/nmc), (101)", "note": "Its record lists doubts.", "r²SCAN+rVV10": -1.566, "r²SCAN": -1.427, "PBEsol": -1.681, "LDA": -2.082, "one-shot HSE06": -1.485}], "agreement": {"margin": 0.03, "all methods": {"on_each_member's_sign": {"agree": 2, "disagree": 0}, "on_each_pair's_order": {"agree": 1, "disagree": 0}}, "r²SCAN against r²SCAN+rVV10": {"on_each_member's_sign": {"agree": 2, "disagree": 0}, "on_each_pair's_order": {"agree": 1, "disagree": 0}, "mean_difference": 0.079, "mean_absolute_difference_as_percent_of_the_mean_size": 6.3, "mean_absolute_difference_in_changes_between_members_as_percent_of_their_mean_size": 18.8}, "PBEsol against r²SCAN+rVV10": {"on_each_member's_sign": {"agree": 2, "disagree": 0}, "on_each_pair's_order": {"agree": 1, "disagree": 0}, "mean_difference": -0.0495, "mean_absolute_difference_as_percent_of_the_mean_size": 5.3, "mean_absolute_difference_in_changes_between_members_as_percent_of_their_mean_size": 20.5}, "LDA against r²SCAN+rVV10": {"on_each_member's_sign": {"agree": 2, "disagree": 0}, "on_each_pair's_order": {"agree": 1, "disagree": 0}, "mean_difference": -0.306, "mean_absolute_difference_as_percent_of_the_mean_size": 24.6, "mean_absolute_difference_in_changes_between_members_as_percent_of_their_mean_size": 65.6}, "one-shot HSE06 against r²SCAN+rVV10": {"on_each_member's_sign": {"agree": 2, "disagree": 0}, "on_each_pair's_order": {"agree": 1, "disagree": 0}, "mean_difference": 0.036, "mean_absolute_difference_as_percent_of_the_mean_size": 3.6, "mean_absolute_difference_in_changes_between_members_as_percent_of_their_mean_size": 14.1}}}, {"quantity": "the segregation energy from the middle to the second layer, in eV for each atom of the first-named dopant", "methods_and_checks": ["Single points, in VASP unless another code is named, on r²SCAN+rVV10 structures that the learned potential PET-MAD searched, at 0 K with static nuclei. One-shot HSE06 is HSE06's energy and levels on r²SCAN+rVV10's orbitals, without self-consistency. Each member is in the lowest form that was found to keep its phase and its dopants' depth, and their sites in those needn't be alike. r²SCAN+rVV10's segregation energies, against 4 estimated from annealed surfaces (Y in ZrO2 and Al2O3, Ca in MgO and Mg in Al2O3): 143% off on average (our mark is 50%), and 3 are too large in size; 4 of 4 have the right sign. This missed our marks. Their trends across dopants, and the solution energies, are unchecked. A search with twice the effort, from another seed, found a lower form, by over 0.05 eV a cell, in 3 of 35 of the dopants' depths that keep their phase. The largest gain was 1.05 eV a cell, or 70% of their mean solution energy."], "members": [{"member": "monoclinic (P2₁/c), (-111)", "r²SCAN+rVV10": -0.093, "r²SCAN": -0.062, "PBEsol": -0.104, "LDA": -0.163, "one-shot HSE06": -0.064}, {"member": "tetragonal (P4₂/nmc), (101)", "note": "Its record lists doubts.", "r²SCAN+rVV10": -0.61, "r²SCAN": -0.552, "PBEsol": -0.627, "LDA": -0.773, "one-shot HSE06": -0.581}], "agreement": {"margin": 0.03, "all methods": {"on_each_member's_sign": {"agree": 2, "disagree": 0}, "on_each_pair's_order": {"agree": 1, "disagree": 0}}, "r²SCAN against r²SCAN+rVV10": {"on_each_member's_sign": {"agree": 2, "disagree": 0}, "on_each_pair's_order": {"agree": 1, "disagree": 0}, "mean_difference": 0.0445, "mean_absolute_difference_as_percent_of_the_mean_size": 12.7, "mean_absolute_difference_in_changes_between_members_as_percent_of_their_mean_size": 5.2}, "PBEsol against r²SCAN+rVV10": {"on_each_member's_sign": {"agree": 2, "disagree": 0}, "on_each_pair's_order": {"agree": 1, "disagree": 0}, "mean_difference": -0.014, "mean_absolute_difference_as_percent_of_the_mean_size": 4.0, "mean_absolute_difference_in_changes_between_members_as_percent_of_their_mean_size": 1.2}, "LDA against r²SCAN+rVV10": {"on_each_member's_sign": {"agree": 2, "disagree": 0}, "on_each_pair's_order": {"agree": 1, "disagree": 0}, "mean_difference": -0.117, "mean_absolute_difference_as_percent_of_the_mean_size": 33.1, "mean_absolute_difference_in_changes_between_members_as_percent_of_their_mean_size": 18.0}, "one-shot HSE06 against r²SCAN+rVV10": {"on_each_member's_sign": {"agree": 2, "disagree": 0}, "on_each_pair's_order": {"agree": 1, "disagree": 0}, "mean_difference": 0.029, "mean_absolute_difference_as_percent_of_the_mean_size": 8.3, "mean_absolute_difference_in_changes_between_members_as_percent_of_their_mean_size": 0.0}}}, {"quantity": "the segregation energy from the second to the top layer, in eV for each atom of the first-named dopant", "methods_and_checks": ["Single points, in VASP unless another code is named, on r²SCAN+rVV10 structures that the learned potential PET-MAD searched, at 0 K with static nuclei. One-shot HSE06 is HSE06's energy and levels on r²SCAN+rVV10's orbitals, without self-consistency. Each member is in the lowest form that was found to keep its phase and its dopants' depth, and their sites in those needn't be alike. r²SCAN+rVV10's segregation energies, against 4 estimated from annealed surfaces (Y in ZrO2 and Al2O3, Ca in MgO and Mg in Al2O3): 143% off on average (our mark is 50%), and 3 are too large in size; 4 of 4 have the right sign. This missed our marks. Their trends across dopants, and the solution energies, are unchecked. A search with twice the effort, from another seed, found a lower form, by over 0.05 eV a cell, in 3 of 35 of the dopants' depths that keep their phase. The largest gain was 1.05 eV a cell, or 70% of their mean solution energy."], "members": [{"member": "monoclinic (P2₁/c), (-111)", "r²SCAN+rVV10": -0.834, "r²SCAN": -0.845, "PBEsol": -0.806, "LDA": -0.859, "one-shot HSE06": -0.871}, {"member": "tetragonal (P4₂/nmc), (101)", "note": "Its record lists doubts.", "r²SCAN+rVV10": -0.956, "r²SCAN": -0.875, "PBEsol": -1.054, "LDA": -1.309, "one-shot HSE06": -0.904}], "agreement": {"margin": 0.03, "all methods": {"on_each_member's_sign": {"agree": 2, "disagree": 0}, "on_each_pair's_order": {"agree": 0, "disagree": 0, "too_close_to_tell": 1}}, "r²SCAN against r²SCAN+rVV10": {"on_each_member's_sign": {"agree": 2, "disagree": 0}, "on_each_pair's_order": {"agree": 0, "disagree": 0, "too_close_to_tell": 1}, "mean_difference": 0.035, "mean_absolute_difference_as_percent_of_the_mean_size": 5.1, "mean_absolute_difference_in_changes_between_members_as_percent_of_their_mean_size": 75.4}, "PBEsol against r²SCAN+rVV10": {"on_each_member's_sign": {"agree": 2, "disagree": 0}, "on_each_pair's_order": {"agree": 1, "disagree": 0}, "mean_difference": -0.035, "mean_absolute_difference_as_percent_of_the_mean_size": 7.0, "mean_absolute_difference_in_changes_between_members_as_percent_of_their_mean_size": 103.3}, "LDA against r²SCAN+rVV10": {"on_each_member's_sign": {"agree": 2, "disagree": 0}, "on_each_pair's_order": {"agree": 1, "disagree": 0}, "mean_difference": -0.189, "mean_absolute_difference_as_percent_of_the_mean_size": 21.1, "mean_absolute_difference_in_changes_between_members_as_percent_of_their_mean_size": 268.9}, "one-shot HSE06 against r²SCAN+rVV10": {"on_each_member's_sign": {"agree": 2, "disagree": 0}, "on_each_pair's_order": {"agree": 1, "disagree": 0}, "mean_difference": 0.0075, "mean_absolute_difference_as_percent_of_the_mean_size": 5.0, "mean_absolute_difference_in_changes_between_members_as_percent_of_their_mean_size": 73.0}}}, {"quantity": "the solution energy in the middle, against the dopants' and the host's own compounds and free H2O at 0 K, in eV for each atom of the first-named dopant", "methods_and_checks": ["Single points, in VASP unless another code is named, on r²SCAN+rVV10 structures that the learned potential PET-MAD searched, at 0 K with static nuclei. One-shot HSE06 is HSE06's energy and levels on r²SCAN+rVV10's orbitals, without self-consistency. Each member is in the lowest form that was found to keep its phase and its dopants' depth, and their sites in those needn't be alike. r²SCAN+rVV10's segregation energies, against 4 estimated from annealed surfaces (Y in ZrO2 and Al2O3, Ca in MgO and Mg in Al2O3): 143% off on average (our mark is 50%), and 3 are too large in size; 4 of 4 have the right sign. This missed our marks. Their trends across dopants, and the solution energies, are unchecked. A search with twice the effort, from another seed, found a lower form, by over 0.05 eV a cell, in 3 of 35 of the dopants' depths that keep their phase. The largest gain was 1.05 eV a cell, or 70% of their mean solution energy."], "members": [{"member": "monoclinic (P2₁/c), (-111)", "r²SCAN+rVV10": 1.05, "r²SCAN": 1.076, "PBEsol": 1.006, "LDA": 0.923, "one-shot HSE06": 1.2}, {"member": "tetragonal (P4₂/nmc), (101)", "note": "Its record lists doubts.", "r²SCAN+rVV10": 1.177, "r²SCAN": 1.124, "PBEsol": 1.088, "LDA": 1.139, "one-shot HSE06": 1.194}], "agreement": {"margin": 0.03, "all methods": {"on_each_member's_sign": {"agree": 2, "disagree": 0}, "on_each_pair's_order": {"agree": 0, "disagree": 0, "too_close_to_tell": 1}}, "r²SCAN against r²SCAN+rVV10": {"on_each_member's_sign": {"agree": 2, "disagree": 0}, "on_each_pair's_order": {"agree": 1, "disagree": 0}, "mean_difference": -0.0135, "mean_absolute_difference_as_percent_of_the_mean_size": 3.5, "mean_absolute_difference_in_changes_between_members_as_percent_of_their_mean_size": 62.2}, "PBEsol against r²SCAN+rVV10": {"on_each_member's_sign": {"agree": 2, "disagree": 0}, "on_each_pair's_order": {"agree": 1, "disagree": 0}, "mean_difference": -0.0665, "mean_absolute_difference_as_percent_of_the_mean_size": 6.0, "mean_absolute_difference_in_changes_between_members_as_percent_of_their_mean_size": 35.4}, "LDA against r²SCAN+rVV10": {"on_each_member's_sign": {"agree": 2, "disagree": 0}, "on_each_pair's_order": {"agree": 1, "disagree": 0}, "mean_difference": -0.0825, "mean_absolute_difference_as_percent_of_the_mean_size": 7.4, "mean_absolute_difference_in_changes_between_members_as_percent_of_their_mean_size": 70.1}, "one-shot HSE06 against r²SCAN+rVV10": {"on_each_member's_sign": {"agree": 2, "disagree": 0}, "on_each_pair's_order": {"agree": 0, "disagree": 0, "too_close_to_tell": 1}, "mean_difference": 0.0835, "mean_absolute_difference_as_percent_of_the_mean_size": 7.5, "mean_absolute_difference_in_changes_between_members_as_percent_of_their_mean_size": 104.7}}}, {"quantity": "the solution energy in the top layer, against the dopants' and the host's own compounds and free H2O at 0 K, in eV for each atom of the first-named dopant", "methods_and_checks": ["Single points, in VASP unless another code is named, on r²SCAN+rVV10 structures that the learned potential PET-MAD searched, at 0 K with static nuclei. One-shot HSE06 is HSE06's energy and levels on r²SCAN+rVV10's orbitals, without self-consistency. Each member is in the lowest form that was found to keep its phase and its dopants' depth, and their sites in those needn't be alike. r²SCAN+rVV10's segregation energies, against 4 estimated from annealed surfaces (Y in ZrO2 and Al2O3, Ca in MgO and Mg in Al2O3): 143% off on average (our mark is 50%), and 3 are too large in size; 4 of 4 have the right sign. This missed our marks. Their trends across dopants, and the solution energies, are unchecked. A search with twice the effort, from another seed, found a lower form, by over 0.05 eV a cell, in 3 of 35 of the dopants' depths that keep their phase. The largest gain was 1.05 eV a cell, or 70% of their mean solution energy."], "members": [{"member": "monoclinic (P2₁/c), (-111)", "r²SCAN+rVV10": 0.123, "r²SCAN": 0.169, "PBEsol": 0.096, "LDA": -0.099, "one-shot HSE06": 0.265}, {"member": "tetragonal (P4₂/nmc), (101)", "note": "Its record lists doubts.", "r²SCAN+rVV10": -0.39, "r²SCAN": -0.303, "PBEsol": -0.593, "LDA": -0.943, "one-shot HSE06": -0.291}], "agreement": {"margin": 0.03, "all methods": {"on_each_member's_sign": {"agree": 1, "disagree": 1}, "on_each_pair's_order": {"agree": 1, "disagree": 0}}, "r²SCAN against r²SCAN+rVV10": {"on_each_member's_sign": {"agree": 2, "disagree": 0}, "on_each_pair's_order": {"agree": 1, "disagree": 0}, "mean_difference": 0.0665, "mean_absolute_difference_as_percent_of_the_mean_size": 25.9, "mean_absolute_difference_in_changes_between_members_as_percent_of_their_mean_size": 8.0}, "PBEsol against r²SCAN+rVV10": {"on_each_member's_sign": {"agree": 2, "disagree": 0}, "on_each_pair's_order": {"agree": 1, "disagree": 0}, "mean_difference": -0.115, "mean_absolute_difference_as_percent_of_the_mean_size": 44.8, "mean_absolute_difference_in_changes_between_members_as_percent_of_their_mean_size": 34.3}, "LDA against r²SCAN+rVV10": {"on_each_member's_sign": {"agree": 1, "disagree": 1}, "on_each_pair's_order": {"agree": 1, "disagree": 0}, "mean_difference": -0.387, "mean_absolute_difference_as_percent_of_the_mean_size": 151.1, "mean_absolute_difference_in_changes_between_members_as_percent_of_their_mean_size": 64.5}, "one-shot HSE06 against r²SCAN+rVV10": {"on_each_member's_sign": {"agree": 2, "disagree": 0}, "on_each_pair's_order": {"agree": 1, "disagree": 0}, "mean_difference": 0.121, "mean_absolute_difference_as_percent_of_the_mean_size": 47.0, "mean_absolute_difference_in_changes_between_members_as_percent_of_their_mean_size": 8.4}}}, {"quantity": "the change in the top's vacuum level over the bottom's, with the dopants in the top layer, in eV", "methods_and_checks": ["Single points, in VASP unless another code is named, on r²SCAN+rVV10 structures that the learned potential PET-MAD searched, at 0 K with static nuclei. One-shot HSE06 is HSE06's energy and levels on r²SCAN+rVV10's orbitals, without self-consistency. Each member is in the lowest form that was found to keep its phase and its dopants' depth, and their sites in those needn't be alike. It hasn't been checked against measurements. A search with twice the effort, from another seed, found a lower form, by over 0.05 eV a cell, in 3 of 35 of the dopants' depths that keep their phase. The largest gain was 1.05 eV a cell, or 70% of their mean solution energy. With hydrogen on the faces, the levels depend on which of several nearly tied arrangements is lowest. In 33 of our first 94 watered films with several forms, those within 0.1 eV of each other differed by over 0.5 eV in the vacuum's step, and by up to 1.9 eV, or 30% of an ionisation energy. A doped film often has several nearly tied forms, and which is lowest can change the vacuum's step by 1 eV, or as much as its whole size."], "members": [{"member": "monoclinic (P2₁/c), (-111)", "r²SCAN+rVV10": -0.45, "r²SCAN": -0.45, "PBEsol": -0.43, "LDA": -0.44}, {"member": "tetragonal (P4₂/nmc), (101)", "note": "Its record lists doubts.", "r²SCAN+rVV10": 0.29, "r²SCAN": 0.29, "PBEsol": 0.28, "LDA": 0.3}], "agreement": {"margin": 0.05, "all methods": {"on_each_member's_sign": {"agree": 2, "disagree": 0}, "on_each_pair's_order": {"agree": 1, "disagree": 0}}, "r²SCAN against r²SCAN+rVV10": {"on_each_member's_sign": {"agree": 2, "disagree": 0}, "on_each_pair's_order": {"agree": 1, "disagree": 0}, "mean_difference": 0.0, "mean_absolute_difference_as_percent_of_the_mean_size": 0.0, "mean_absolute_difference_in_changes_between_members_as_percent_of_their_mean_size": 0.0}, "PBEsol against r²SCAN+rVV10": {"on_each_member's_sign": {"agree": 2, "disagree": 0}, "on_each_pair's_order": {"agree": 1, "disagree": 0}, "mean_difference": 0.005, "mean_absolute_difference_as_percent_of_the_mean_size": 4.1, "mean_absolute_difference_in_changes_between_members_as_percent_of_their_mean_size": 4.1}, "LDA against r²SCAN+rVV10": {"on_each_member's_sign": {"agree": 2, "disagree": 0}, "on_each_pair's_order": {"agree": 1, "disagree": 0}, "mean_difference": 0.01, "mean_absolute_difference_as_percent_of_the_mean_size": 2.7, "mean_absolute_difference_in_changes_between_members_as_percent_of_their_mean_size": 0.0}}}]}